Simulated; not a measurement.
{"formula": "La4Pd12Sn", "space_group": "Im-3m", "property": "plasma frequency and Fermi velocity", "method": {"name": "r²SCAN", "program": "The DFT code and BoltzTraP2 26.3.1", "known_error": "In our tests on 28 metals, its plasma frequencies missed the measured ones by 13% in the median and were mostly too high, most of all in the magnets Fe and FeSn, at 1.7 and 2.6 times the measured."}, "notes": ["BoltzTraP2 interpolated the bands from 165 irreducible k-points. The sums over the Fermi surface are at 300 K, without spin–orbit coupling. The plasma frequency is Drude's, unscreened. All electrons are taken to have one mean free path λ, which isn't calculated. Correlations that make electrons heavier are left out."], "values": {"plasma_frequency_eV": 3.15, "rms_fermi_velocity_1e5_m_per_s": 4.93, "resistivity_times_mean_free_path_1e-16_ohm_m2": 26.9}, "structure": {"cell": {"a": 8.698}, "sites": [["La", "8c", 0.25, 0.25, 0.25], ["Pd", "12d", 0.25, 0, 0.5], ["Pd", "12e", 0.3045, 0, 0], ["Sn", "2a", 0, 0, 0]], "relaxed_in": "r²SCAN", "starting_structure": "a calculated one from the Alexandria database"}, "ground_state": {"method": "r²SCAN", "program": "dft", "energy_above_hull_meV_per_atom": 0, "magnetic_order": "none"}, "notes_on_the_results": {"notes": ["On their own k-mesh, these sums have 0.30 states per eV and atom at the Fermi level."]}, "run_times": {"this_property": ["r²SCAN single point with band energies (17 atoms, 6×6×6 k-mesh, bands at 16 k-points): 35 s on 4 vCPUs (Intel Xeon).", "r²SCAN single point with band energies, 6 runs (17 atoms, 6×6×6 k-mesh): from 9 s (bands at 35 k-points) to 32 s (bands at 320 k-points) on 16 vCPUs, summing to 2.2 min.", "BoltzTraP2, band interpolation and Boltzmann transport, 4 runs (17 atoms): from 4 s (4 bands, 16 irreducible k-points) to 5 s (6 bands, 35 irreducible k-points) on 4 vCPUs (AMD EPYC), summing to 17 s.", "Together these used 39 vCPU-minutes."]}}